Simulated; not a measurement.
{"formula": "Zr3Cu4Sn2", "space_group": "P-62m", "property": "optical response and colour of a metal", "method": {"name": "r²SCAN", "program": "dft", "known_error": "In our tests on 21 metals, its reflectance near 633 nm missed the measured one by 4 percentage points in the median, but by 19 to 28 in copper, TiN and AuAl₂, and in an earlier test by 38 in VN."}, "notes": ["The spectrum is that of independent particles, without local fields or spin–orbit coupling. The free electrons' damping isn't calculated, but taken as 0.1 eV. The transitions between bands are smeared by 0.1 eV, and their lifetimes, which would smooth peaks and dips, are left out.", "A reflectance is a flat surface's at normal incidence, and the colour is that of its mirror reflection in daylight. They and ε are means over polarisations. The film is free-standing and has that mean ε, and the sunlight is AM1.5G. The sphere is far smaller than the wavelength, and a value for a range is a mean over photon energy.", "r²SCAN puts the filled d bands of Cu too high, so any transitions from them begin too low, in a true metal by some tenths of an eV.", "The lowest plasmon is taken as the first energy at which ε₁ rises through zero with an ε₂ under 2, or under 5 if that zero is sharp. The strongest peak of energy loss can lie far higher. Over 8 eV ε₁ often grazes zero, so the plasmon can be many eV wide, and another zero could have counted. Its energy hasn't been tested against measurement."], "values": {"unscreened_plasma_energy_of_free_electrons_eV": 1.75, "least_unscreened_plasma_energy_over_polarisations_eV": 1.46, "polarisation_of_plasmon_and_onset": "along c", "lowest_plasmon_eV": 15.06, "interband_onset_eV": null, "reflectance_percent": {"450 nm": 48, "550 nm": 51, "633 nm": 53, "650 nm": 53}, "permittivity_at_633_nm": {"ε1": 3.5, "ε2": 23}, "interband_ε2": {"0.5 eV": 35, "0.75 eV": 30, "1 eV": 25, "1.25 eV": 24, "1.5 eV": 30, "2 eV": 22, "3 eV": 13, "5 eV": 11}, "colour_CIELAB": {"L*": 77, "a*": -1, "b*": 3, "C*": 3}, "sunlight_absorbed_by_an_opaque_piece_percent": 47, "daylight_through_a_10_nm_film_percent": 22, "width_of_hyperbolic_range_eV": 0.0, "absorption_of_a_small_sphere_in_water_um2_per_um3": {"400 to 700 nm": 14, "700 to 1350 nm": 4.3}, "mean_interband_ε2_from_800_to_2500_nm": 28}, "structure": {"cell": {"a": 6.593, "c": 4.223}, "sites": [["Zr", "3f", 0.394, 0, 0], ["Cu", "1a", 0, 0, 0], ["Cu", "3g", 0.7763, 0, 0.5], ["Sn", "2d", "1/3", "2/3", 0.5]], "relaxed_in": "r²SCAN", "starting_structure": "a calculated one from the Alexandria database"}, "ground_state": {"method": "r²SCAN", "program": "dft", "energy_above_hull_meV_per_atom": 66, "magnetic_order": "none"}, "notes_on_the_results": {"notes": ["The free electrons' plasma energy is 1.75 eV (1.5 across c and 2.2 along c). The plasmon is given for light polarised along c, where the crystal conducts best. That polarisation's ε₁ first rises through zero at 1.01 eV, but with an ε₂ of 13 that is too damped to count as a plasmon. The lowest zero that is sharp, or has little loss, is the plasmon at 15.06 eV.", "For light polarised along c, the ε₂ of the transitions between bands is already over 1 at 0.3 eV, the lowest energy that is looked at, so no onset is given. A clear window, in which it stays under 1 just above the plasmon, is looked for only where the plasmon lies under 5 eV.", "At 633 nm, by axis, ε is 2.9 + 26i across c and 4.7 + 16i along c. Depending on the polarisation, it reflects 56% across c and 46% along c, a contrast of 10 points.", "The absorption of a small sphere of it in water has no strong, clear peak between 0.5 and 5 eV, but rises to 41 μm² per μm³ by 5 eV. The sphere's plasmon needs ε₁ near −3.5 and a small ε₂.", "From 2.34 eV to 3.44 eV, ε₁ is negative for one polarisation and positive for another, and that is the widest of several such stretches. But to count as hyperbolic it has to be larger in size than ε₂ in both, and no such range is 0.05 eV wide. Within that stretch it comes nearest at 2.72 eV, where ε is −2.6 + 16i across c and 2.6 + 11i along c."]}, "run_times": {"this_property": ["r²SCAN single point with independent-particle optics (9 atoms, 490 k-points, 134 bands, k·p interpolation between the k-points): 75 s on 4 vCPUs (AMD EPYC)."]}}